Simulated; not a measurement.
{"formula": "PdGeF6", "space_group": "P-31c", "property": "lattice thermal conductivity", "of": {"temperature_K": 300}, "method": {"name": "the phonons' Boltzmann equation with three-phonon, four-phonon and isotope scattering but none by spins, and wave-like tunnelling between branches, on forces from r²SCAN", "program": "The DFT code, phono3py 4.13 and FourPhonon 1.3, with our own scripts for the force constants", "known_error": "In our test of r²SCAN near 300 K on 44 crystals that are bonded in three dimensions, it lay typically 13% above single crystals' measured values and 50% above polycrystals', and one in ten was off by a factor of 2. None of those was a metal or a magnet, or held hydrogen."}, "notes": ["The crystal is taken as perfectly ordered, and any mixing of its elements on one kind of site, as in a solid solution, would usually lower the conductivity, and greatly if their masses differ widely.", "The conductivity is a mean over directions, for the perfect lattice as it is at 0 K, whether or not that survives to this temperature.", "The force constants were fitted to the forces in 84 randomly displaced supercells, with Born charges found by perturbation theory with PBEsol+U, on the crystal as relaxed in that, with a U of 3.5 eV on Pd.", "The forces are those of the antiferromagnetic state that was calculated, at 0 K. Heat that the spins carry is left out, and so is their scattering of phonons. That scattering would lower the lattice's part, above all where the spins are disordered. In our test at 300 K, MnF₂, MnO and MnTe, and NiO and Fe₂O₃ with a U, came out at 0.7 to 1.4 times their measured conductivities, but Cr₂O₃ at 3.4 times.", "The strongest bonds set the cubic forces' share, which says little of a loosely held atom.", "The carriers' medians are weighted by the heat that each mode carries, and that of the free path needn't be the product of the other two. These medians follow whichever modes still carry the heat, so more scattering can raise them.", "Branches are counted from the lowest at each wavevector.", "The phonons' mesh has 405 wavevectors, and a listed mode's share of the heat is that of all its equivalent wavevectors together. The modes nearest Γ also stand for the longer waves that the mesh misses, so their shares, and those of the lowest frequencies, depend on the mesh.", "Tunnelling between branches is in the conductivity, and is left out of the shares of the heat and of the medians.", "The heat capacity and the diffusivity too are the vibrations' alone.", "Wavevectors q are in the reciprocal axes of the conventional cell.", "The remaining notes are on the crystal's structure and ground state.", "r²SCAN can choose the wrong magnetic order, or give one to a crystal that really has none."], "caution": "The crystal's structure or ground state is in some doubt; see the notes after the results.", "values": {"conductivity_W_per_m_K": 6.4, "conductivity_by_axis_W_per_m_K": {"a": 5.9, "b": 5.9, "c": 7.3}, "isotopically_pure_conductivity_W_per_m_K": 6.4, "conductivity_in_100_nm_grains_W_per_m_K": 4.0, "conductivity_by_axis_within_one_100_nm_grain_W_per_m_K": {"a": 3.6, "b": 3.6, "c": 4.8}, "frequency_below_which_heat_is_carried_in_100_nm_grains_cm-1": {"50%": 58, "90%": 148}, "percent_of_heat_by_the_lowest_three_branches_in_100_nm_grains": 68, "lattice_thermal_diffusivity_mm2_per_s": 2.3, "isochoric_heat_capacity_MJ_per_m3_K": 2.77, "heat_carriers": {"median_free_path_nm": 48, "median_speed_km_per_s": 2.6, "median_lifetime_ps": 18, "percent_of_heat_capacity_that_carries_half_the_heat": 0.85}, "frequency_below_which_heat_is_carried_cm-1": {"50%": 46, "90%": 110}, "percent_of_heat_by_frequency_cm-1": {"0 to 20": 5, "20 to 40": 39, "40 to 60": 23, "60 to 80": 16, "80 to 100": 6, "100 to 120": 2, "120 to 140": 2, "140 to 160": 1, "160 to 180": 1, "over 180": 4}, "percent_of_heat_by_branch": {"1": 34, "2": 26, "3": 20, "4": 5, "5": 4, "6": 2, "7 to 48": 10}, "modes_that_carry_the_most_heat": [{"branch": 2, "at": "q = (1/9, 0, 1/5)", "equivalent_wavevectors": 12, "frequency_cm-1": 29, "speed_km_per_s": 3.4, "lifetime_ps": 41, "percent_of_heat": 7.7}, {"branch": 1, "at": "q = (1/9, 0, 1/5)", "equivalent_wavevectors": 12, "frequency_cm-1": 24, "speed_km_per_s": 2.3, "lifetime_ps": 79, "percent_of_heat": 6.5}, {"branch": 3, "at": "q = (1/9, 0, 0)", "equivalent_wavevectors": 6, "frequency_cm-1": 34, "speed_km_per_s": 3.8, "lifetime_ps": 44, "percent_of_heat": 6.1}, {"branch": 1, "at": "q = (1/9, 0, 0)", "equivalent_wavevectors": 6, "frequency_cm-1": 16, "speed_km_per_s": 1.9, "lifetime_ps": 150, "percent_of_heat": 5.2}, {"branch": 3, "at": "q = (1/9, 0, 1/5)", "equivalent_wavevectors": 12, "frequency_cm-1": 52, "speed_km_per_s": 4.5, "lifetime_ps": 11, "percent_of_heat": 3.6}, {"branch": 2, "at": "q = (1/9, 0, 0)", "equivalent_wavevectors": 6, "frequency_cm-1": 28, "speed_km_per_s": 3.1, "lifetime_ps": 35, "percent_of_heat": 3.4}, {"branch": 3, "at": "q = (0, 0, 1/5)", "equivalent_wavevectors": 2, "frequency_cm-1": 31, "speed_km_per_s": 4.2, "lifetime_ps": 59, "percent_of_heat": 3.0}, {"branch": 1, "at": "q = (1/9, 0, 2/5)", "equivalent_wavevectors": 12, "frequency_cm-1": 37, "speed_km_per_s": 2.5, "lifetime_ps": 32, "percent_of_heat": 2.6}], "heat_capacity_weighted_anharmonic_linewidth_percent_of_frequency": 2.2, "cubic_forces_at_classical_thermal_displacements_percent_of_harmonic": 17, "four_phonon_percent_of_heat_carrying_phonons_scattering": 13, "tunnelling_percent_of_conductivity": 5}, "structure": {"cell": {"a": 4.915, "c": 9.289}, "sites": [["Pd", "2c", "1/3", "2/3", 0.25], ["Ge", "2b", 0, 0, 0], ["F", "12i", 0.0129, 0.3063, 0.6121]], "relaxed_in": "r²SCAN", "starting_structure": "a calculated one from the Alexandria database"}, "ground_state": {"method": "r²SCAN", "program": "dft", "energy_above_hull_meV_per_atom": 10, "magnetic_order": "antiferromagnetic"}, "notes_on_the_results": {"notes": ["The conductivity would be 14% higher without four-phonon scattering, and 1% higher in the relaxation-time approximation.", "Our own correction for the longest sound waves, which phono3py's mesh samples poorly, gives 15% of the conductivity.", "The grains' walls are taken to scatter every phonon. The conductivity in grains includes 0.30 W/(m K) of tunnelling, which was calculated again with the walls' scattering added to the modes' widths. The values by axis within one grain include tunnelling.", "Tunnelling isn't calculated again for the mean values without four-phonon scattering and with one isotope of each element, but is held at 0.31 W/(m K).", "By the fitted force constants, the lowest optical mode at Γ is 97 cm⁻¹, with 51% of its kinetic energy on Pd and 49% on F; and the lowest mode of the waves that double the cell, at A, is 53 cm⁻¹, moving the atoms mostly perpendicular to c, with 43% of its kinetic energy on F, 34% on Pd and 23% on Ge. A mode can be low because its atoms are heavy, so these shares needn't show which atom is held most loosely.", "A separate calculation of its harmonic spectrum, by frozen waves, found no imaginary mode at its own wavevectors.", "The remaining notes are on the crystal's structure and ground state.", "The crystal lies 10 meV per atom above another structure of this formula, one from Alexandria in space group R-3.", "Without a U, the gap in r²SCAN of a compound with moments on an open d shell can be several times too narrow."]}, "run_times": {"this_property": ["Drawing of randomly displaced supercells: 2 s on 4 vCPUs (AMD EPYC).", "r²SCAN single point, 88 runs (spin-polarised): from 10 s (48 atoms, 6 k-points) to 34 s (64 atoms, 2×2×2 k-mesh) on 16 vCPUs, summing to 26 min.", "PBEsol+U single point, 2 runs (16 atoms, spin-polarised): 12 s (75 k-points) and 26 s (256 k-points) on 4 vCPUs (AMD EPYC).", "PBEsol+U relaxation (16 atoms, 75 k-points, spin-polarised, 6 steps): 23 s on 4 vCPUs (AMD EPYC).", "PBEsol+U single point with band energies (16 atoms, 256 k-points, bands at 56 k-points, spin-polarised): 14 s on 16 vCPUs (AMD EPYC).", "PBEsol+U single point with band energies, 2 runs (16 atoms, 256 k-points, spin-polarised): 29 s (bands at 7 k-points) and 31 s (bands at 19 k-points) on 4 vCPUs (AMD EPYC).", "PBEsol+U DFPT permittivity and Born charges with their ground state (16 atoms, 75 k-points, further k-points of its own for the field's response, spin-polarised): 22 s on 16 vCPUs (AMD EPYC).", "phono3py and FourPhonon, phonon Boltzmann transport with three-phonon scattering and randomly sampled four-phonon processes, after a fit of force constants to given forces (16 atoms, 405 three-phonon q-points): 3.9 min on 16 vCPUs (AMD EPYC).", "Together these used 8.4 vCPU-hours."]}}